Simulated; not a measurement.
{"formula": "Ba2P2Se6", "space_group": "P2_1/c", "property": "orbital make-up of the electronic states", "method": {"name": "r²SCAN+rVV10, with Löwdin's projections of the states", "program": "our DFT code", "known_error": "In our tests on 61 crystals, our DFT code and VASP agreed within 0.05 eV on a centre and 1 point on a share nine times in ten, but another choice of orbitals often changes a share by 10 to 60% of itself, and typically moves a centre by 0.1 eV, or by 0.3 for an early metal's d and 0.7 for a metal's p."}, "notes": ["Our DFT code projects the states on free atoms' orbitals, made orthogonal by Löwdin's method, and our own script averages over energy, so counts and shares are approximate.", "A shell's centre is the mean energy of the middle 80% of its filled states, over all its element's atoms, and its marks are the means around their 10% and 90% points. Its count includes its share of the bonds, so a formally empty shell has one too.", "Energies are from the valence-band top, and states are counted down to −17 eV. A shell may have gaps between its marks, so its centre is a mean and needn't be a level. Weight in a distant band can pull a mark far out, and the centre too.", "The shares of the highest filled and the lowest empty state are means over any states that are degenerate with them. Those within 0.3 eV can differ, since a flatter band nearby can outweigh that state.", "The rest of the states lies in shells that aren't named, such as most elements' outer s, or in no orbital, as between the atoms. Most metals' empty p shells aren't projected on, so their neighbours' counts and shares take in part of that weight.", "The empty d shell of Ba is projected on for the shares, and not for the counts.", "The d shell of Ba is wide enough to take in part of the neighbours' states, so its weight in the filled states can be too high.", "These states are calculated without spin–orbit coupling, which would split Ba 5p and Se 4p.", "The remaining notes are on the crystal's structure and ground state.", "The gap in r²SCAN+rVV10 is typically 20 to 30% too narrow, by our tests."], "caution": "The crystal's structure or ground state is in some doubt; see the notes after the results.", "values": {"filled_shells": {"Ba 5p": {"electrons_per_atom": 6.0, "centre_eV": -12.17, "lower_mark_eV": -12.8, "upper_mark_eV": -11.7}, "P 3p": {"electrons_per_atom": 3.0, "centre_eV": null, "lower_mark_eV": null, "upper_mark_eV": -2.6}, "Se 4p": {"electrons_per_atom": 4.7, "centre_eV": -1.77, "lower_mark_eV": -5.2, "upper_mark_eV": -0.4}}, "shares_within_0.3_eV_of_the_valence_band_top_percent": {"Se 4p": 92, "Ba 5d": 4, "P 3p": 1, "the rest": 3}, "shares_within_0.3_eV_of_the_conduction_band_bottom_percent": {"Se 4p": 46, "P 3p": 11, "Ba 5d": 9, "the rest": 34}, "shares_of_the_highest_filled_state_percent": {"Se 4p": 93, "Ba 5d": 4, "P 3p": 1, "the rest": 3}, "shares_of_the_lowest_empty_state_percent": {"Se 4p": 45, "P 3p": 11, "Ba 5d": 8, "the rest": 35}}, "structure": {"cell": {"a": 7.045, "b": 7.857, "c": 12.437, "beta": 123.68}, "sites": [["Ba", "4e", 0.2099, 0.0921, 0.2499], ["P", "4e", 0.1049, 0.6117, 0.0598], ["Se", "4e", 0.1455, 0.2022, 0.9633], ["Se", "4e", 0.2839, 0.7063, 0.9734], ["Se", "4e", 0.3257, 0.5175, 0.2571]], "relaxed_in": "r²SCAN+rVV10", "starting_structure": "a measured one from the Crystallography Open Database"}, "ground_state": {"method": "r²SCAN+rVV10", "program": "our DFT code", "energy_above_hull_meV_per_atom": 0, "magnetic_order": "none"}, "notes_on_the_results": {"notes": ["Part of P 3p lies far down, among the s bands, which pull its lower mark down to −12.7 eV, and can pull its centre too, which comes out at −6.17 eV, so neither is given as a value.", "The highest energy at which Ba 5p holds most of the states is −11.55 eV, and the next band begins 1.55 eV above that.", "The remaining notes are on the crystal's structure and ground state.", "Learned potentials relaxed some other structures of this formula and put them higher, and DFT didn't calculate them, so one may still be lower."]}, "run_times": {"this_property": ["Our DFT code, r²SCAN+rVV10 single point with density of states, 2 runs (20 atoms, 48 k-points, 336-point k-mesh for the density of states): 65 to 71 s each on 16 vCPUs (AMD EPYC).", "Of these, the runs added for the analysis of the shells (methods run: r²SCAN+rVV10) used 19 vCPU-minutes.", "Of these, the runs added for the analysis of the band edges (methods run: r²SCAN+rVV10) used 17 vCPU-minutes.", "A calculation may also rest on runs that weren't added for it."]}}